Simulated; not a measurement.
{"formula": "NbO2", "space_group": "I4_1/a", "property": "lattice thermal conductivity", "of": {"temperature_K": 300}, "method": {"name": "the phonons' Boltzmann equation with three-phonon, four-phonon and isotope scattering, and wave-like tunnelling between branches, on forces from r²SCAN", "program": "The DFT code, phono3py 4.13 and FourPhonon 1.3, with our own scripts for the force constants", "known_error": "In our test of r²SCAN near 300 K on 44 crystals that are bonded in three dimensions, it lay typically 13% above single crystals' measured values and 50% above polycrystals', and one in ten was off by a factor of 2."}, "notes": ["The conductivity is a mean over directions, for the perfect lattice as it is at 0 K, whether or not that survives to this temperature.", "The force constants were fitted to the forces in 58 randomly displaced supercells, with Born charges found by perturbation theory with r²SCAN.", "The strongest bonds set the cubic forces' share, which says little of a loosely held atom.", "The carriers' medians are weighted by the heat that each mode carries, and that of the free path needn't be the product of the other two. These medians follow whichever modes still carry the heat, so more scattering can raise them.", "Branches are counted from the lowest at each wavevector.", "The phonons' mesh has 350 wavevectors, and a listed mode's share of the heat is that of all its equivalent wavevectors together. The modes nearest Γ also stand for the longer waves that the mesh misses, so their shares, and those of the lowest frequencies, depend on the mesh.", "Tunnelling between branches is in the conductivity, and is left out of the shares of the heat and of the medians.", "The grains' walls are taken to scatter every phonon. The values by axis within one grain have the bulk crystal's tunnelling.", "Wavevectors q are in the reciprocal axes of the conventional cell.", "The remaining notes are on the crystal's structure and ground state.", "A crystal with this formula and space group has been made, but this one began from another, predicted structure, and needn't have the same arrangement of atoms."], "structure": {"origin_choice": 2, "cell": {"a": 9.688, "c": 5.991}, "sites": [["Nb", "16f", 0.0115, 0.0078, 0.2767], ["O", "16f", 0.1027, 0.4012, 0.0078], ["O", "16f", 0.1094, 0.3851, 0.4868]], "relaxed_in": "r²SCAN", "starting_structure": "a calculated one from the Open Quantum Materials Database"}, "values": {"conductivity_W_per_m_K": 8.6, "conductivity_by_axis_W_per_m_K": {"a": 7.7, "b": 7.7, "c": 11}, "isotopically_pure_conductivity_W_per_m_K": 8.6, "conductivity_in_100_nm_grains_W_per_m_K": 5.8, "conductivity_by_axis_within_one_100_nm_grain_W_per_m_K": {"a": 5.1, "b": 5.1, "c": 7.1}, "frequency_below_which_heat_is_carried_in_100_nm_grains_cm-1": {"50%": 95, "90%": 250}, "percent_of_heat_by_the_lowest_three_branches_in_100_nm_grains": 57, "lattice_thermal_diffusivity_mm2_per_s": 3.2, "isochoric_heat_capacity_MJ_per_m3_K": 2.7, "heat_carriers": {"median_free_path_nm": 44, "median_speed_km_per_s": 3.6, "median_lifetime_ps": 9.3, "percent_of_heat_capacity_that_carries_half_the_heat": 0.87}, "frequency_below_which_heat_is_carried_cm-1": {"50%": 80, "90%": 206}, "percent_of_heat_by_frequency_cm-1": {"0 to 50": 27, "50 to 100": 41, "100 to 150": 16, "150 to 200": 4, "200 to 250": 4, "250 to 300": 2, "over 300": 4}, "percent_of_heat_by_branch": {"1": 32, "2": 18, "3": 20, "4": 5, "5": 5, "6": 2, "7 to 72": 19}, "modes_that_carry_the_most_heat": [{"branch": 3, "at": "q = (1/5, 0, 0)", "equivalent_wavevectors": 4, "frequency_cm-1": 49, "speed_km_per_s": 7.0, "lifetime_ps": 32, "percent_of_heat": 5.8}, {"branch": 1, "at": "q = (1/5, 0, 0)", "equivalent_wavevectors": 4, "frequency_cm-1": 28, "speed_km_per_s": 3.9, "lifetime_ps": 88, "percent_of_heat": 4.9}, {"branch": 3, "at": "q = (1/5, 0, 1/7)", "equivalent_wavevectors": 8, "frequency_cm-1": 81, "speed_km_per_s": 7.2, "lifetime_ps": 12, "percent_of_heat": 4.5}, {"branch": 1, "at": "q = (1/5, 0, 1/7)", "equivalent_wavevectors": 8, "frequency_cm-1": 40, "speed_km_per_s": 3.8, "lifetime_ps": 38, "percent_of_heat": 3.8}, {"branch": 3, "at": "q = (0, 0, 1/7)", "equivalent_wavevectors": 2, "frequency_cm-1": 65, "speed_km_per_s": 8.0, "lifetime_ps": 20, "percent_of_heat": 2.7}, {"branch": 1, "at": "q = (1/5, 1/5, 1/7)", "equivalent_wavevectors": 8, "frequency_cm-1": 42, "speed_km_per_s": 3.4, "lifetime_ps": 35, "percent_of_heat": 2.5}, {"branch": 1, "at": "q = (0, 0, 1/7)", "equivalent_wavevectors": 2, "frequency_cm-1": 32, "speed_km_per_s": 3.9, "lifetime_ps": 64, "percent_of_heat": 2.2}, {"branch": 2, "at": "q = (0, 0, 1/7)", "equivalent_wavevectors": 2, "frequency_cm-1": 32, "speed_km_per_s": 3.9, "lifetime_ps": 64, "percent_of_heat": 2.2}], "heat_capacity_weighted_anharmonic_linewidth_percent_of_frequency": 1.8, "cubic_forces_at_classical_thermal_displacements_percent_of_harmonic": 15, "four_phonon_percent_of_heat_carrying_phonons_scattering": 3, "tunnelling_percent_of_conductivity": 8}, "ground_state": {"method": "r²SCAN", "program": "dft", "energy_above_hull_meV_per_atom": 0, "magnetic_order": "none"}, "notes_on_the_results": {"notes": ["The conductivity would be 3% higher without four-phonon scattering, and unchanged in the relaxation-time approximation.", "Our own correction for the longest sound waves, which phono3py's mesh samples poorly, gives 14% of the conductivity.", "Tunnelling isn't calculated again for the mean values without four-phonon scattering, with one isotope of each element and in grains, but is held at 0.72 W/(m K).", "By the fitted force constants, the lowest optical mode at Γ is 74 cm⁻¹, moving the atoms mostly perpendicular to c, with 89% of its kinetic energy on Nb and 11% on O; and the lowest mode of the waves that double the cell, at q = (1/2, 1/2, 0), is 61 cm⁻¹, moving the atoms mostly perpendicular to c, with 82% of its kinetic energy on Nb and 18% on O.", "A separate calculation of its harmonic spectrum, by frozen waves, found no imaginary mode at its own wavevectors.", "The remaining notes are on the crystal's structure and ground state.", "At its size, the gap in r²SCAN is typically 20 to 40% too narrow, by our tests, and can be under half the real one."]}, "run_times": {"this_property": ["Drawing of randomly displaced supercells: 3 s on 4 vCPUs (AMD EPYC).", "r²SCAN single point, 62 runs: from 12 s (72 atoms, 2×2×2 k-mesh) to 50 s (120 atoms, 12 k-points) on 16 vCPUs (AMD EPYC), summing to 30 min.", "r²SCAN DFPT permittivity and Born charges with their ground state (24 atoms, 160 k-points, further k-points of its own for the field's response): 49 s on 16 vCPUs (AMD EPYC).", "phono3py and FourPhonon, phonon Boltzmann transport with three-phonon scattering and randomly sampled four-phonon processes, after a fit of force constants to given forces (24 atoms, 350 three-phonon q-points): 4.2 min on 16 vCPUs (AMD EPYC).", "Together these used 9.3 vCPU-hours."]}}